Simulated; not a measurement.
{"formula": "ScPd2Si2", "space_group": "Cmc2_1", "property": "Bader charges", "method": {"name": "r²SCAN, with Bader's analysis of the density", "program": "our DFT code", "known_error": "In our tests on over 100 crystals, our DFT code's and VASP's mean charges of an element differed by 0.01 e in the median, and by about 0.3 e at most, in perchlorates, where our DFT code's match a calculation with all the electrons."}, "notes": ["Sites are numbered by element in the order of the structure's list, and are given only where an element's atoms differ by 0.05 e or more.", "A Bader charge is not an oxidation state: in a salt it's usually smaller, and in an alloy it also counts how the atoms share the space.", "Our own script averages the atoms' charges, and gives any maximum of the density on a bond between two like atoms of a non-metal or metalloid to those atoms.", "Electrons between the atoms, as in an electride, count as an atom's unless the density has a maximum there."], "structure": {"cell": {"a": 3.842, "b": 11.385, "c": 7.317}, "sites": [["Sc", "4a", 0, 0.087, 0], ["Pd", "4a", 0, 0.1902, 0.3829], ["Pd", "4a", 0, 0.3873, 0.144], ["Si", "4a", 0, 0.2475, 0.6922], ["Si", "4a", 0, 0.4407, 0.8154]], "relaxed_in": "r²SCAN", "starting_structure": "a calculated one from the Alexandria database"}, "values": {"mean_charges_e": {"Sc": 1.63, "Pd": -0.88, "Si": 0.07}, "charges_of_unlike_sites_e": {"Pd1": -0.91, "Pd2": -0.85, "Si1": 0.15, "Si2": -0.01}, "mean_basin_volumes_Å3": {"Sc": 11.7, "Pd": 19.0, "Si": 15.1}}, "ground_state": {"method": "r²SCAN", "program": "our DFT code", "energy_above_hull_meV_per_atom": 23, "magnetic_order": "none"}, "notes_on_the_results": {"notes": ["The remaining notes are on the crystal's structure and ground state.", "The crystal lies 23 meV per atom above another structure of this formula, one built by analogy with a form of LuPd₂Si₂, in space group I4/mmm."]}, "run_times": {"this_property": ["Our DFT code, r²SCAN single point with Bader charges (10 atoms, 540 k-points): 50 s on 4 vCPUs (Intel Xeon)."]}}